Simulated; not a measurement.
{"material": "amorphous Ge₁₅S₄₀Te₂₉Se₁₆", "nominal_atomic_percent": {"Ge": 15.0, "S": 40.0, "Se": 16.0, "Te": 29.0}, "how_its_cells_were_made": "A learned potential (a NEP) cooled 6 melts of about 100 atoms (starting temperature 1200 K) at 0.7 K/ps, under 0.3 GPa, and another, PET-MAD, annealed them. VASP, in r²SCAN+rVV10 without spin, then relaxed each glass's atoms and volume at 0 K. The melts were cooled under a load, which was chosen to bring six trial glasses near their measured densities. So fast a quench leaves more disorder than a real glass has, and the composition may really crystallise or unmix.", "cell": "Number 2 of 6. One cell's values scatter about the glass's.", "atoms_in_the_cell": {"Ge": 15, "S": 40, "Se": 16, "Te": 29}, "structure": {"method": "A learned potential's quench, last relaxed in r²SCAN+rVV10 by our DFT code.", "cubic_cell_side_angstrom": 14.383, "positions_angstrom": {"Ge": [[7.98, 9.68, 9.4], [9.66, 8.27, 3.01], [10.58, 6.64, 14.21], [0.2, 13.26, 3.67], [3.72, 8.36, 13.4], [7.85, 12.6, 9.88], [12.47, 10.52, 3.22], [13.52, 2.17, 3.7], [5.46, 13.64, 1.59], [11.2, 0.91, 1.54], [3.11, 13.46, 4.09], [5.24, 1.69, 4.16], [8.58, 0.64, 2.81], [9.93, 7.62, 11.45], [5.55, 11.11, 13.55]], "S": [[13.0, 7.44, 10.02], [11.4, 1.83, 9.17], [11.84, 3.47, 4.25], [6.25, 11.12, 9.35], [4.84, 1.38, 1.96], [3.77, 0.69, 5.5], [7.63, 8.65, 3.9], [1.81, 14.25, 2.46], [13.27, 1.76, 1.52], [11.04, 7.79, 9.5], [8.34, 8.51, 7.6], [13.12, 0.9, 8.56], [7.67, 13.29, 12.04], [7.23, 4.71, 9.67], [6.32, 5.54, 12.8], [4.46, 9.94, 11.98], [1.14, 3.22, 3.95], [13.56, 11.22, 13.45], [11.12, 13.78, 14.26], [13.37, 12.26, 2.11], [7.7, 11.45, 12.95], [1.83, 12.9, 11.44], [12.11, 5.45, 0.86], [11.01, 8.59, 13.17], [5.64, 9.94, 1.07], [9.58, 11.21, 9.75], [9.43, 2.3, 1.52], [13.58, 0.36, 5.02], [8.9, 6.95, 1.27], [4.94, 12.41, 3.39], [2.89, 6.67, 12.18], [9.9, 5.58, 12.36], [6.75, 4.13, 7.8], [8.04, 14.37, 8.52], [12.43, 11.05, 5.34], [7.81, 8.29, 11.18], [10.51, 10.17, 2.17], [1.84, 3.42, 2.04], [1.39, 3.0, 7.48], [3.9, 4.01, 10.05]], "Se": [[10.04, 4.8, 7.07], [4.83, 0.23, 9.63], [10.62, 14.04, 3.46], [4.28, 13.06, 14.0], [4.74, 4.0, 4.41], [11.04, 6.51, 3.85], [7.44, 1.13, 4.82], [2.02, 9.08, 0.52], [7.76, 13.34, 1.35], [5.75, 7.88, 0.19], [1.59, 12.0, 5.15], [11.98, 11.24, 11.93], [12.77, 12.64, 10.2], [12.26, 2.5, 12.72], [8.79, 11.98, 5.75], [13.89, 8.64, 2.91]], "Te": [[5.28, 4.03, 14.25], [11.64, 6.76, 6.27], [0.07, 8.51, 5.43], [14.31, 0.78, 12.46], [4.71, 10.1, 6.01], [14.24, 8.81, 13.56], [4.54, 8.11, 7.82], [9.93, 13.78, 7.16], [6.8, 4.94, 3.19], [2.24, 6.8, 4.83], [5.69, 1.83, 12.46], [13.92, 11.1, 8.56], [10.25, 9.96, 6.36], [7.88, 2.75, 11.23], [10.61, 0.64, 12.24], [1.47, 5.71, 1.33], [1.88, 10.53, 9.95], [4.2, 4.09, 7.67], [14.02, 5.25, 13.73], [2.15, 2.31, 12.71], [14.12, 4.68, 7.28], [0.65, 1.97, 9.92], [1.84, 8.02, 8.49], [2.63, 13.67, 9.36], [11.62, 2.84, 6.72], [4.84, 6.15, 10.8], [7.38, 6.7, 5.27], [13.41, 5.02, 9.99], [3.84, 8.66, 3.74]]}}, "density": {"method": "The volume that VASP's r²SCAN+rVV10 gave after the learned potential's quench.", "known_error": "It was about 4% under the measured density in 32 chalcogenide glasses and films.", "g_per_cm3": 4.09}, "thermal_conductivity": {"method": "Calculated by the harmonic theory of Allen and Feldman, in r²SCAN+rVV10 without spin, by our plane-wave PAW DFT code. That relaxed the cell's atoms again at its volume, to 0.003 eV/Å, and found its force constants by perturbation theory, at 300 eV and Γ. They were interpolated to 4×4×4 wavevectors, with the long-ranged forces of the Born charges. A mode's diffusivity sums its couplings to the others by the heat flux, and we gave that sum's delta function a Gaussian's standard deviation of 0.44 meV, which is four spacings of the lower half of the modes. The modes have Bose–Einstein statistics, and the structure is frozen at every temperature. Anharmonicity, the long free paths of sound waves, any electrons' heat and a film's interfaces are left out.", "known_error": "It usually reads low, and it failed its check on changes. For about 35 chalcogenide glasses and films at room temperature, it gave a median of about 0.75 of the measured value, and 0.6 to 1.15 for eight in ten. Most bulk selenides read about 0.7, as did Ge₂Sb₂Te₅, the best-measured film, while one laboratory's films and two Te-rich glasses mostly read high. It followed the changes among bulk Ge–Ga–Se glasses, but among like tellurides it did worse than assuming none. Other temperatures are unchecked, and many such glasses soften or crystallise below 600 K.", "at_300_k_w_per_m_k": 0.138, "along_x_y_and_z_at_300_k_w_per_m_k": [0.146, 0.138, 0.132], "by_temperature_w_per_m_k": {"100 K": 0.125, "150 K": 0.132, "200 K": 0.136, "250 K": 0.137, "300 K": 0.138, "400 K": 0.14, "500 K": 0.14, "600 K": 0.14}}, "dielectric_response": {"method": "Perturbation theory in r²SCAN+rVV10 by our DFT code, on one shifted k-point, with the ions' part from the harmonic modes at Γ. One soft mode can dominate that part in a cell.", "known_error": "These weren't checked against measurements, and defect levels in a quenched cell's gap can inflate them. In 99 chalcogenide cells the electronic constant was a median 6% above that of a method in VASP, and the static one 9%. In this cell, the program warned that the k-points may be too few for this response.", "electronic_dielectric_constant": 8.93, "static_dielectric_constant": 15.9, "mean_born_charges_e": {"Ge": 2.78, "S": -1.38, "Se": -0.79, "Te": 0.89}}, "run_times": ["r²SCAN+rVV10 relaxation, perturbation theory with a field and Allen–Feldman sums in our DFT code (100 atoms): 860 s on 16 vCPUs (AMD EPYC)."]}